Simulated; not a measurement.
{"formula": "Y3Zn4In2", "space_group": "C2/m", "property": "plasma frequency and Fermi velocity", "method": {"name": "r²SCAN", "program": "The DFT code and BoltzTraP2 26.3.1", "known_error": "In our tests on 28 metals, its plasma frequencies missed the measured ones by 13% in the median and were mostly too high, most of all in the magnets Fe and FeSn, at 1.7 and 2.6 times the measured."}, "notes": ["BoltzTraP2 interpolated the bands from 852 irreducible k-points. The sums over the Fermi surface are at 300 K, without spin–orbit coupling. The plasma frequency is Drude's, unscreened. All electrons are taken to have one mean free path λ, which isn't calculated. Correlations that make electrons heavier are left out.", "These are the figures of the magnetic order that is given, and can change much with that order."], "caution": "The crystal's structure or ground state is in some doubt; see the notes after the results.", "values": {"plasma_frequency_eV": 3.95, "rms_fermi_velocity_1e5_m_per_s": 4.89, "resistivity_times_mean_free_path_1e-16_ohm_m2": 16.7, "lowest_plasma_frequency_eV": 3.43, "highest_plasma_frequency_eV": 4.47, "resistivity_times_mean_free_path_along_best_axis_1e-16_ohm_m2": 12.9, "resistivity_times_mean_free_path_along_worst_axis_1e-16_ohm_m2": 22.3, "spin_polarisation_of_current_percent": -3}, "structure": {"cell": {"a": 10.714, "b": 4.549, "c": 8.721, "beta": 113.11}, "sites": [["Y", "2a", 0, 0, 0], ["Y", "4i", 0.3375, 0, 0.325], ["Zn", "4i", 0.0684, 0, 0.4119], ["Zn", "4i", 0.2817, 0, 0.9592], ["In", "4i", 0.3822, 0, 0.7185]], "relaxed_in": "r²SCAN", "starting_structure": "a calculated one from the Alexandria database"}, "ground_state": {"method": "r²SCAN", "program": "dft", "energy_above_hull_meV_per_atom": 33, "magnetic_order": "ferromagnetic", "kind_of_order_is_decided_in_this_method": false}, "notes_on_the_results": {"notes": ["The plasma frequency is 4.47 eV at 4° from the normal to the bc plane, 3.86 at 4° from c and 3.43 along b, with a root mean square of 3.95.", "The resistivity times λ is 12.9 × 10⁻¹⁶ Ω m² at 4° from the normal to the bc plane, 17.4 at 4° from c and 22.3 along b, with a harmonic mean of 16.7.", "The mean plasma frequency is 2.74 eV for the majority spin and 2.84 eV for the minority spin, which add in squares. In these sums the two spins have 0.31 and 0.23 states per eV and atom, with root-mean-square velocities of 4.48 and 5.39 × 10⁵ m/s. With one relaxation time, the current's spin polarisation is 3%, in favour of the minority spin.", "The remaining notes are on the crystal's structure and ground state.", "The magnetic order is undecided, since the lowest states are too close to rank with confidence. DFT often gives a metal weak moments that the real one lacks, so this one's may not be real."]}, "run_times": {"this_property": ["r²SCAN single point with band energies, 5 runs (9 atoms, 480 k-points, spin-polarised): from 40 s (bands at 314 k-points) to 73 s (bands at 852 k-points) on 16 vCPUs, summing to 4.4 min.", "BoltzTraP2, band interpolation and Boltzmann transport, 3 runs (9 atoms, 12 bands): from 6 s (116 irreducible k-points) to 12 s (852 irreducible k-points) on 4 vCPUs (AMD EPYC), summing to 25 s.", "Together these used 72 vCPU-minutes."]}}